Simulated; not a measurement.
{"formula": "C14H24LiP", "space_group": "P-1", "property": "relaxed structure and formation energy", "method": {"name": "r²SCAN+rVV10", "program": "dft", "known_error": "On molecular and organic crystals with hydrogen in our tests, none with a Hubbard U, it put 14 formation energies 0.1 eV per atom below their measured enthalpies, and made volumes 5% too small, on average. Its competing phases and elements may have used any of our builds. Put on one zero, their energies agreed within 0.13 meV per atom in nine of ten, but about one magnetic run in fifty ended in another state."}, "notes": ["The hull is built from a list of measured and predicted phases of these elements, in the same method. Most of those were relaxed by a learned potential and then loosely by DFT, which in a few left the potential's cell as it was.", "The formation energy leaves out zero-point energy, which matters with so much hydrogen.", "The cohesive energy is relative to free atoms, and not to free molecules.", "An organic compound can lie far above the hull and still keep, since its bonds change only over high barriers.", "The groups are judged by their atoms' distances, and leave out bonds to metals.", "A label such as C1 counts that element's sites, in the structure's order.", "Our list of phases has no other structure of this formula, so none was compared.", "In a crystal of molecules, the gap in r²SCAN+rVV10 was typically 35 to 45% narrower than by G₀W₀ in our tests."], "values": {"formation_energy_eV_per_atom": -0.123, "energy_above_hull_meV_per_atom": 101, "cohesive_energy_eV_per_atom": 4.35, "band_gap_eV": 4.44, "gap_is_direct": false, "least_direct_gap_eV": 4.48, "density_g_per_cm3": 1.13, "volume_Å3_per_atom": 8.44, "magnetic_order": "none", "covalent_groups_of_non_metals_per_formula_unit": {"C14H24P": 1}, "dimensions_of_bonding": 0, "is_polar": false, "nearest_neighbours_Å": {"C–H": 1.08, "C–C": 1.4, "C–P": 1.74, "Li–C": 2.11}, "neighbours": {"Li": "6 C at 2.11 to 2.24 Å", "C1, C2, C4 and C5": "1 H at 1.08 Å, 2 C at 1.40 to 1.43 Å (C–C–C 108°) and 1 Li at 2.21 to 2.24 Å", "C3, C8, C9, C11, C12 and C14": "3 H at 1.09 to 1.10 Å and 1 C at 1.53 to 1.54 Å", "C6": "2 C at 1.42 and 1.43 Å (107° apart), 1 P at 1.78 Å and 1 Li at 2.22 Å", "C7 and C13": "3 C at 1.53 to 1.54 Å and 1 P at 1.87 to 1.89 Å", "C10": "2 H at 1.09 and 1.10 Å (108° apart), 1 P at 1.74 Å and 1 Li at 2.11 Å", "P": "4 C at 1.74 to 1.89 Å", "H1, H2, H3, H4, H5, H6, H7, H8, H9, H10, H11, H12, H13, H14, H15, H16, H17, H18, H19, H20, H21, H22, H23 and H24": "1 C at 1.08 to 1.10 Å"}, "shortest_distances_of_other_pairs_Å": {"Li–Li": 3.81}, "lowest_mixture_of_other_formulas": [{"formula": "CH4", "space_group": "I-43m", "share_of_atoms": 0.75, "formation_energy_eV_per_atom": -0.258, "structure_is_from": "the Materials Project"}, {"formula": "C", "share_of_atoms": 0.2}, {"formula": "LiP", "space_group": "P2_1/c", "share_of_atoms": 0.05, "formation_energy_eV_per_atom": -0.609, "structure_is_from": "the Materials Project"}], "energy_above_that_mixture_meV_per_atom": 101}, "structure": {"cell": {"a": 7.936, "b": 8.908, "c": 10.382, "alpha": 88.45, "beta": 76.86, "gamma": 70.97}, "sites": [["Li", "2i", 0.1152, 0.3853, 0.1316], ["C", "2i", 0.037, 0.3303, 0.3437], ["C", "2i", 0.0234, 0.7596, 0.7352], ["C", "2i", 0.0392, 0.202, 0.8651], ["C", "2i", 0.0545, 0.5077, 0.6683], ["C", "2i", 0.1519, 0.653, 0.7961], ["C", "2i", 0.171, 0.4951, 0.7569], ["C", "2i", 0.2454, 0.1485, 0.8032], ["C", "2i", 0.2801, 0.0744, 0.6644], ["C", "2i", 0.3053, 0.8669, 0.3024], ["C", "2i", 0.3386, 0.3577, 0.9678], ["C", "2i", 0.3418, 0.0212, 0.8892], ["C", "2i", 0.3828, 0.5738, 0.2898], ["C", "2i", 0.4501, 0.7097, 0.319], ["C", "2i", 0.4743, 0.6992, 0.4613], ["P", "2i", 0.3269, 0.3232, 0.8068], ["H", "2i", 0.0022, 0.9039, 0.1152], ["H", "2i", 0.0225, 0.1123, 0.2527], ["H", "2i", 0.0045, 0.2692, 0.959], ["H", "2i", 0.0405, 0.7258, 0.2006], ["H", "2i", 0.0371, 0.4105, 0.619], ["H", "2i", 0.1389, 0.2833, 0.4012], ["H", "2i", 0.1729, 0.8698, 0.3652], ["H", "2i", 0.2179, 0.1599, 0.5974], ["H", "2i", 0.2243, 0.6842, 0.8619], ["H", "2i", 0.2203, 0.979, 0.6721], ["H", "2i", 0.2589, 0.5815, 0.3653], ["H", "2i", 0.2924, 0.9202, 0.8876], ["H", "2i", 0.2902, 0.8788, 0.2002], ["H", "2i", 0.3095, 0.0661, 0.9917], ["H", "2i", 0.3344, 0.9706, 0.3324], ["H", "2i", 0.3621, 0.4716, 0.9731], ["H", "2i", 0.3504, 0.5819, 0.1926], ["H", "2i", 0.3462, 0.6983, 0.5282], ["H", "2i", 0.4257, 0.0215, 0.6199], ["H", "2i", 0.4177, 0.4095, 0.5273], ["H", "2i", 0.4539, 0.2646, 0.9935], ["H", "2i", 0.4903, 0.9772, 0.853], ["H", "2i", 0.4836, 0.4573, 0.294], ["H", "2i", 0.4928, 0.2006, 0.5067]], "relaxed_in": "r²SCAN+rVV10", "before_relaxation": {"source": "a measured one from the Crystallography Open Database", "space_group": "P-1", "cell": {"a": 8.078, "b": 9.087, "c": 10.509, "alpha": 88.23, "beta": 76.62, "gamma": 70.55}, "sites": [["Li", "2i", 0.1129, 0.3843, 0.1294], ["C", "2i", 0.0302, 0.334, 0.3416], ["C", "2i", 0.0316, 0.7512, 0.7341], ["C", "2i", 0.0395, 0.2035, 0.867], ["C", "2i", 0.0556, 0.506, 0.6713], ["C", "2i", 0.1555, 0.6454, 0.795], ["C", "2i", 0.1707, 0.4908, 0.7587], ["C", "2i", 0.2431, 0.1497, 0.803], ["C", "2i", 0.2742, 0.0801, 0.6657], ["C", "2i", 0.3125, 0.8701, 0.3007], ["C", "2i", 0.3339, 0.3521, 0.967], ["C", "2i", 0.3382, 0.0214, 0.887], ["C", "2i", 0.3875, 0.5815, 0.2865], ["C", "2i", 0.4551, 0.7135, 0.3163], ["C", "2i", 0.4771, 0.7011, 0.4576], ["P", "2i", 0.3242, 0.3199, 0.8076], ["H", "2i", 0.0002, 0.8877, 0.1189], ["H", "2i", 0.0045, 0.1381, 0.2575], ["H", "2i", 0.0161, 0.259, 0.9512], ["H", "2i", 0.027, 0.7264, 0.1907], ["H", "2i", 0.0396, 0.4225, 0.6291], ["H", "2i", 0.1157, 0.2909, 0.393], ["H", "2i", 0.1953, 0.8759, 0.3573], ["H", "2i", 0.2178, 0.162, 0.611], ["H", "2i", 0.2189, 0.6721, 0.8512], ["H", "2i", 0.2205, 0.9973, 0.6708], ["H", "2i", 0.2759, 0.5885, 0.3513], ["H", "2i", 0.295, 0.9326, 0.8865], ["H", "2i", 0.303, 0.878, 0.2092], ["H", "2i", 0.311, 0.0634, 0.9771], ["H", "2i", 0.3481, 0.9562, 0.3255], ["H", "2i", 0.357, 0.4505, 0.9738], ["H", "2i", 0.3638, 0.5918, 0.1987], ["H", "2i", 0.3637, 0.7013, 0.5166], ["H", "2i", 0.4042, 0.0362, 0.627], ["H", "2i", 0.4263, 0.3962, 0.5351], ["H", "2i", 0.431, 0.273, 0.986], ["H", "2i", 0.469, 0.9867, 0.8506], ["H", "2i", 0.4797, 0.4801, 0.2905], ["H", "2i", 0.4919, 0.2097, 0.5183]]}}, "measured": ["Measured at 100 K: a = 8.078 Å, b = 9.087 Å, c = 10.509 Å, α = 88.23°, β = 76.62° and γ = 70.55° (Organometallics, 2013; COD 4089575). The relaxed volume is 4.5% smaller. In the measured cell, the relaxed fractional coordinates put every atom but H within 0.10 Å of its measured place, and every H within 0.24 Å. A measured place of H is often rough, above all where it was found with X-rays, which hardly see H and put it too near the atom that it is bonded to."], "notes_on_the_results": {"notes": ["DFT reaches this structure both by itself and after a learned potential has taken the relaxation's first steps. No distortion of lower symmetry was looked for, except any that an order of spins or orbitals brings, so the crystal may be unstable against one.", "Through its 6 C, Li shares corners with 2 P. Through its 4 C, P shares corners with 2 Li.", "The strongest bonds, judged by their lengths, form separate Li₂C₂₈P₂H₄₈ groups, and the shortest contact between those is H–H at 2.23 Å. Between atoms other than H it is C–C at 3.53 Å.", "The formation energy is relative to bcc Li, graphite, black P (measured enthalpies usually start from red P or else from white P, which lies higher) and H₂ molecules.", "No moments survive from a start with parallel spins.", "The band gap is indirect, from the zone-boundary point k = (0, 0, 0.5) to Γ. The least direct gap lies at Γ. Here k is in the reciprocal axes of the conventional cell."]}, "run_times": {"relaxation_and_ground_state": ["The learned potential PET-MAD, first guess at the structure, which DFT may not use (80 atoms): 61 s on 4 vCPUs (AMD EPYC).", "r²SCAN+rVV10 single point, 2 runs (80 atoms, 18 k-points, spin-polarised): 14 to 15 s each on 16 vCPUs (AMD EPYC).", "r²SCAN+rVV10 relaxation, 3 runs (80 atoms): from 20 s (12 k-points, 11 steps) to 40 s (18 k-points, 12 steps) on 16 vCPUs (AMD EPYC), summing to 81 s.", "r²SCAN+rVV10 single point with band energies, 2 runs (80 atoms, 18 k-points): 17 s (bands at 14 k-points) and 36 s (bands at 64 k-points) on 16 vCPUs (Intel Xeon).", "Together these used 48 vCPU-minutes."]}}